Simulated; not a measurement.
{"formula": "Ba3Pd2Bi4", "space_group": "C2/m", "property": "optical response and colour of a metal", "method": {"name": "r²SCAN+rVV10", "program": "dft", "known_error": "In our tests on 21 metals, its reflectance near 633 nm missed the measured one by 4 percentage points in the median, but by 19 to 28 in copper, TiN and AuAl₂, and in an earlier test by 38 in VN."}, "notes": ["The spectrum is that of independent particles, without local fields or spin–orbit coupling. The free electrons' damping isn't calculated, but taken as 0.1 eV. The transitions between bands are smeared by 0.1 eV, and their lifetimes, which would smooth peaks and dips, are left out.", "A reflectance is a flat surface's at normal incidence, and the colour is that of its mirror reflection in daylight. They and ε are means over polarisations. The film is free-standing and has that mean ε, and the sunlight is AM1.5G. The sphere is far smaller than the wavelength, and a value for a range is a mean over photon energy."], "caution": "Some of these results are doubtful; see the notes after them.", "values": {"unscreened_plasma_energy_of_free_electrons_eV": null, "polarisation_of_plasmon_and_onset": "none, as they are those of the mean ε", "lowest_plasmon_eV": null, "interband_onset_eV": null, "reflectance_percent": {"450 nm": 46, "550 nm": 45, "633 nm": 47, "650 nm": 47}, "permittivity_at_633_nm": {"ε1": 4.6, "ε2": 17}, "interband_ε2": {"0.5 eV": 15, "0.75 eV": 11, "1 eV": 14, "1.25 eV": 16, "1.5 eV": 19, "2 eV": 17, "3 eV": 10, "5 eV": 6.8}, "colour_CIELAB": {"L*": 73, "a*": 1, "b*": 0, "C*": 1}, "sunlight_absorbed_by_an_opaque_piece_percent": 55, "daylight_through_a_10_nm_film_percent": 30, "width_of_hyperbolic_range_eV": 0.0, "absorption_of_a_small_sphere_in_water_um2_per_um3": {"400 to 700 nm": 15, "700 to 1350 nm": 3.8}, "mean_interband_ε2_from_800_to_2500_nm": 15}, "structure": {"cell": {"a": 12.981, "b": 4.968, "c": 9.43, "beta": 98.44}, "sites": [["Ba", "2a", 0, 0, 0], ["Ba", "4i", 0.3479, 0, 0.3399], ["Pd", "4i", 0.4116, 0, 0.7221], ["Bi", "4i", 0.0792, 0, 0.388], ["Bi", "4i", 0.2775, 0, 0.9131]], "relaxed_in": "r²SCAN+rVV10", "starting_structure": "a calculated one from the Alexandria database"}, "ground_state": {"method": "r²SCAN+rVV10", "program": "dft", "energy_above_hull_meV_per_atom": 31, "magnetic_order": "none"}, "notes_on_the_results": {"notes": ["In this method it is a semimetal, whose few free carriers depend on how the Fermi level is smeared. Their plasma energy comes out about 1.3 eV (1.6 along b, 1.5 at 32° from c and 0.7 at 40° from a), which is too rough to count as a value, and the plasmon gets none either.", "Up to 8 eV, the mean ε₂ of the transitions between bands has a local peak of 20 at 1.6 eV. It is already over 1 at 0.3 eV, the lowest energy that is looked at, so no onset is given.", "At 633 nm, by axis, ε is −1.6 + 26i at 31° from c, 6.0 + 16i along b and 9.3 + 9.6i at 40° from a. Depending on the polarisation, the reflectance runs from 36 to 59%, a contrast of 23 points.", "The absorption of a small sphere of it in water has no strong, clear peak between 0.5 and 5 eV, but rises to 67 μm² per μm³ by 5 eV. The sphere's plasmon needs ε₁ near −3.5 and a small ε₂.", "From 1.91 eV to 5.40 eV, ε₁ is negative for one polarisation and positive for another, and that is the widest of several such stretches. But to count as hyperbolic it has to be larger in size than ε₂ in both, and no such range is 0.05 eV wide. Within that stretch it comes nearest at 3.00 eV, where ε is −3.1 + 10i at 31° from c and 5.0 + 8.8i at 40° from a."]}, "run_times": {"this_property": ["r²SCAN+rVV10 single point with independent-particle optics (9 atoms, 200 k-points, 100-point k-mesh for the optics, 170 bands, k·p interpolation between the k-points): 37 s on 16 vCPUs (AMD EPYC)."]}}